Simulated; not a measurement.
{"formula": "ScNb3Sn2C2", "space_group": "P3m1", "property": "Bader charges", "method": {"name": "r²SCAN, with Bader's analysis of the density", "program": "our DFT code", "known_error": "In our tests on over 100 crystals, our DFT code's and VASP's mean charges of an element differed by 0.01 e in the median, and by about 0.3 e at most, in perchlorates, where our DFT code's match a calculation with all the electrons."}, "notes": ["Sites are numbered by element in the order of the structure's list, and are given only where an element's atoms differ by 0.05 e or more.", "A Bader charge is not an oxidation state: in a salt it's usually smaller, and in an alloy it also counts how the atoms share the space.", "Our own script averages the atoms' charges, and gives any maximum of the density on a bond between two like atoms of a non-metal or metalloid to those atoms.", "Electrons between the atoms, as in an electride, count as an atom's unless the density has a maximum there.", "The values leave out spin–orbit coupling."], "values": {"mean_charges_e": {"Sc": 1.56, "Nb": 1.29, "Sn": -0.76, "C": -1.95}, "charges_of_unlike_sites_e": {"Sn1": -0.68, "Sn2": -0.84, "C1": -1.89, "C2": -2.02}, "mean_basin_volumes_Å3": {"Sc": 10.6, "Nb": 14.0, "Sn": 25.8, "C": 12.9}}, "structure": {"cell": {"a": 3.263, "c": 14.106}, "sites": [["Sc", "1a", 0, 0, 0], ["Nb", "1a", 0, 0, 0.3391], ["Nb", "1b", "1/3", "2/3", 0.501], ["Nb", "1b", "1/3", "2/3", 0.8285], ["Sn", "1a", 0, 0, 0.6647], ["Sn", "1b", "1/3", "2/3", 0.1746], ["C", "1c", "2/3", "1/3", 0.4198], ["C", "1c", "2/3", "1/3", 0.9108]], "relaxed_in": "r²SCAN", "starting_structure": "a calculated one from the Open Quantum Materials Database"}, "ground_state": {"method": "r²SCAN", "program": "our DFT code", "energy_above_hull_meV_per_atom": 15, "magnetic_order": "none"}, "run_times": {"this_property": ["Our DFT code, r²SCAN single point with Bader charges (8 atoms, 900 k-points): 44 s on 4 vCPUs (Intel Xeon)."]}}